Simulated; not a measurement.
{"title": "Electromigration: the electrons' wind on dissolved Re as it jumps into a vacancy of Ru", "method": "Plane-wave PAW DFT, at 570 eV with a Fermi–Dirac smearing of 0.1 eV and no spin–orbit coupling, in a cell of 72 sites at the cold lattice. r²SCAN relaxed this named jump's ends, from shaken starts, and its path, by a nudged elastic band of five images, and searched its start and top for lower electronic states. Other routes through the crystal weren't searched here. On a spline through that band, and with no further relaxation, 9 images (half of them by symmetry) gave self-consistent Hamiltonians on 6×6×6 k-points, which the program projected on s, p and d orbitals on 2×2×2. The highest energy is that of a parabola through the top three. The wind is from our own script, and not from that program. It sets each Hamiltonian into the infinite crystal, solves for the scattered waves at the Fermi level (broadened by 0.06 eV) to all orders, fills them as a current would with one relaxation time for all, and sums their work on the atom and its yielding neighbours. Between images it interpolates the Hamiltonians by a cubic, and takes more points of that wherever the force peaks. PBEsol, RPBE and LAK take the same path, scaled to each one's own volume of the crystal, and start from the same spin state. This is a jump in the bulk, whereas atoms in a thin line mostly move along its boundaries and faces. LAK's energies aren't given.", "our tests": "From cells of 64 sites to ones of 108 or 125, r²SCAN's K changed by 1 to 11% for the own atoms of Al, Cu and Mo, by 9 µΩ·cm (over half of a value near zero) for Rh's, and by 40% for Ni in NiAl. From about 100 sites to twice as many, it changed by 7% for that jump and by 4% for one of Al in CuAl2. Twice as many images changed it by 2% or less for Mn in Cu and Nb in Al3Nb, by 3 and 12 µΩ·cm (17% and nearly all, of values near zero) for Ir in IrAl and Rh in RhSi, and by 6 to 48% for Co in Cu, Rh, Ir, W and Co2Si, whose electronic state seems to switch on the way. A band of 11 images changed it by at most 5% in five crooked jumps, and twice the broadening raised Mo's by 11%. On unrelaxed jumps in PBEsol, a rough second route through the program's own linear response gave the force at the top within about 15% in Cu and Al and 35% in Mo. The single relaxation time is untested, and matters most where electrons and holes nearly cancel.", "lab check": "This method missed its lab check. Against 14 firmly measured effective charges times resistivities, nearly all in noble or simple metals, the main method had the wrong sign in 1 (sodium, whose cold cell distorted), and erred by a factor of 1.7 on average, with a wrong sign counted as tenfold. Against 14 less certain ones it had the wrong sign in 4, and the factor was 3.3. In transition metals its sign was wrong in 3 of 4. Most measurements include the direct force, and laboratories differ severalfold. We found none for Ru, Mo, Rh, Ir, W or a compound.", "host": {"formula": "Ru", "structure": "hcp", "space group": "P6_3/mmc (194)", "a, b and c in r²SCAN, Å": [2.705, 2.705, 4.264]}, "jump": {"sites": "from the Ru site to another", "length, Å": 2.64, "in units of a, b and c": [0.33, 0.67, 0.5], "its path, in r²SCAN": "With its copies this jump leads through the whole crystal."}, "result": {"about": "K is the current's work over the whole jump, divided by the jump's length, the charge e and the current density. It's negative where the atom is pushed along the electrons' flow, towards the anode, and K over the metal's resistivity is the wind's part of this jump's effective charge Z*. The field's direct force isn't in it. An element's measured Z* combines all the jumps that carry it through the crystal, and a solute's also has the flow of vacancies around it.", "the wind's coefficient K, in µΩ·cm, for a current along the jump": {"r²SCAN": 185, "PBEsol": 172, "RPBE": 183, "LAK": 203}, "K with the Fermi level 0.05 eV lower and higher, in r²SCAN": [182, 188], "direction": "As calculated, with the current along the jump, the wind pushes it against the electrons' flow in each method, and their range is 17% of their mean. K's real sign may be the opposite, since this method often had the wrong sign against the few, uncertain measurements in transition metals.", "K for other currents, over the jump's length in their direction, in r²SCAN": {"along c": 200, "across c": 159}, "the size of its mean force at 10 MA/cm², in r²SCAN, eV/µm": 0.18, "the highest energy over the start, with no current, eV": {"r²SCAN": 2.39, "PBEsol": 2.42, "RPBE": 2.21}, "rates": {"about": "The common logarithm of (kT/h) exp(−E/kT), per second, for this jump once the vacancy is there, with the highest energy as E. The prefactor is assumed, so it may be a power of ten or two off. In our tests, larger cells changed such barriers by up to 7%, or by up to about 2.5 powers of ten at 105 °C.", "105 °C": {"r²SCAN": -19.0, "PBEsol": -19.4, "RPBE": -16.6}, "400 °C": {"r²SCAN": -4.7, "PBEsol": -5.0, "RPBE": -3.4}}}, "along the path, in r²SCAN": {"the atom's progress along the jump at each image, Å": [0.05, 0.34, 0.65, 0.98, 1.32, 1.66, 1.99, 2.3, 2.6], "energy at each image, eV": [0.0, 0.32, 1.1, 1.96, 2.39, 1.96, 1.1, 0.32, 0.0], "K in each stretch between images, µΩ·cm": [128, 169, 173, 288, 289, 172, 169, 128], "its nearest atoms in r²SCAN, Å": {"at the start": ["4 Ru at 2.63", "3 Ru at 2.65", "2 Ru at 2.70", "2 Ru at 2.75"], "at the top": ["4 Ru at 2.45"]}, "the whole defect's resistivity, µΩ·cm per at.%": {"by our script, with Ziman's formula, along the jump": {"at the start": 6.94, "at the middle image": 12.3}, "at the start, as a mean over directions": {"by that formula": 7.53, "by the program's own solver, in r²SCAN": 7.17}}}, "series": ["The electrons' wind on dissolved Re in conductors for wiring", "The electrons' wind on atoms that jump 2.64 Å into a vacancy of Ru"], "structures, in r²SCAN": {"crystal": {"primitive vectors, Å": [[2.7045, 0.0, 0.0], [-1.3523, 2.3422, 0.0], [0.0, 0.0, 4.2635]], "atoms, Å": ["Ru 0 1.5615 1.0659", "Ru 1.3523 0.7807 3.1976"], "supercell, in primitive vectors": [[2, 4, 0], [-4, -2, 0], [0, 0, 3]]}, "the jump's two sites, Å": [[0.0, 1.5615, 1.0659], [0.0, 3.1229, 3.1976]], "the atom and its nearest at the start, from its first site": ["Re 0 0.045 0.023", "Ru 1.325 2.315 0.013", "Ru -1.325 2.315 0.013", "Ru -1.347 -0.77 2.132", "Ru 1.347 -0.77 2.131", "Ru 0 1.565 -2.142", "Ru -1.343 -0.779 -2.111", "Ru 1.343 -0.779 -2.111", "Ru -2.703 0.013 0.009", "Ru 2.703 0.013 0.009", "Ru 1.347 -2.35 0.004", "Ru -1.347 -2.35 0.004", "Ru 2.694 1.558 2.139", "Ru -2.694 1.558 2.138", "Ru 2.7 1.568 -2.12", "Ru -2.7 1.568 -2.12", "Ru 0 -3.125 2.138", "Ru 0 -3.128 -2.123", "Ru 0 0.034 4.262", "Ru 0 0 -4.257"], "the atom and its nearest at the top, from its first site": ["Re 0 0.781 1.066", "Ru 1.418 2.426 -0.074", "Ru 1.418 -0.864 2.206", "Ru -1.418 2.426 -0.074", "Ru -1.418 -0.864 2.206", "Ru 2.658 1.546 2.126", "Ru -2.658 0.016 0.006", "Ru -2.658 1.546 2.126", "Ru 2.658 0.016 0.006", "Ru 0 0.023 4.233", "Ru 0 1.538 -2.101", "Ru 1.346 -2.339 0", "Ru -1.346 3.9 2.131", "Ru 1.346 3.9 2.131", "Ru -1.346 -2.338 0", "Ru 1.322 2.321 4.257", "Ru -1.322 -0.759 -2.126", "Ru 1.322 -0.759 -2.126", "Ru -1.322 2.321 4.257", "Ru 0 4.693 0.003", "Ru 0 -3.132 2.129"]}, "run_times": ["r²SCAN relaxation of the perfect crystal (2 atoms): 9 s on 8 vCPUs (AMD EPYC).", "r²SCAN relaxations and nudged elastic band in the DFT code (71 atoms): 5,307 s on 16 vCPUs (Intel Xeon 6975P-C).", "r²SCAN single points along a jump, with their models in local orbitals, in the DFT code (71 atoms): 3,529 s on 16 vCPUs (Intel Xeon).", "PBEsol stresses of the perfect crystal, for its volume, in the DFT code (2 atoms): 14 s on 8 vCPUs (AMD EPYC).", "PBEsol single points along a jump, with their models in local orbitals, in the DFT code (71 atoms): 2,002 s on 16 vCPUs (Intel Xeon 6975P-C).", "RPBE stresses of the perfect crystal, for its volume, in the DFT code (2 atoms): 15 s on 8 vCPUs (AMD EPYC).", "RPBE single points along a jump, with their models in local orbitals, in the DFT code (71 atoms): 3,222 s on 16 vCPUs (Intel Xeon).", "LAK stresses of the perfect crystal, for its volume, in the DFT code (2 atoms): 19 s on 8 vCPUs (AMD EPYC).", "LAK single points along a jump, with their models in local orbitals, in the DFT code (71 atoms): 2,638 s on 16 vCPUs (Intel Xeon).", "r²SCAN residual resistivity in the DFT code (71 atoms): 566 s on 16 vCPUs (Intel Xeon 6975P-C)."]}